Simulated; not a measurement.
{"formula": "InAl2F9", "space_group": "P321", "property": "spin–orbit splittings at the band edges", "method": {"name": "r²SCAN with spin–orbit coupling", "program": "dft", "known_error": "In our tests on 11 semiconductors with no atom heavier than tellurium, r²SCAN's split-off energies were typically 5% under the measured ones (in Carrier and Wei, arXiv:cond-mat/0403409), while its gaps are usually too narrow, and its spin splittings have had only one test against measurement (Sakano et al., arXiv:1205.3005)."}, "notes": ["The bands, and so the gap, were made self-consistent with spin–orbit coupling, with no atom moved.", "Coordinates of k are in the reciprocal axes of the conventional cell.", "The remaining notes are on the crystal's structure and ground state.", "The gap of a halide in r²SCAN is typically 25 to 35% too narrow, by our tests."], "values": {"r²SCAN_gap_without_the_coupling_eV": 6.34, "r²SCAN_gap_with_the_coupling_eV": 6.34, "valence_top_at": "near k = (0, 0, 0.42)", "conduction_bottom_at": "Γ", "valence_spin_splitting_meV": 21, "valence_spin_splitting_coefficient_α_eV_Å": 0.15, "conduction_spin_splitting_meV": 0, "conduction_spin_splitting_coefficient_α_eV_Å": "under 0.05"}, "structure": {"cell": {"a": 5, "c": 6.775}, "sites": [["In", "1a", 0, 0, 0], ["Al", "2d", "1/3", "2/3", 0.351], ["F", "3f", 0.5864, 0, 0.5], ["F", "6g", 0.0761, 0.352, 0.1933]], "relaxed_in": "r²SCAN", "starting_structure": "a calculated one, made by putting other elements into a structure from the Materials Project or the Crystallography Open Database and relaxing it with the learned potential PET-OMat"}, "ground_state": {"method": "r²SCAN", "program": "dft", "energy_above_hull_meV_per_atom": 28, "magnetic_order": "none"}, "notes_on_the_results": {"notes": ["Without the coupling, neither edge is a threefold level that lies clear of the other bands, so no split-off energy is given.", "Spins at the valence edge: the band's two branches lie 21 meV apart. The edge lies 0.077 Å⁻¹ from A, where time reversal makes them meet, and 4.4 meV higher than the band there. Near A they part by 2αk, with a linear coefficient α of 0.15 eV Å along [0 0 1] and next to nothing across it. The spins keep mostly to one axis, along [0 0 1]. Their component along it makes up 100% of their squared length, with each direction of k weighted by its splitting squared. Rashba's pattern makes up 0% of the spins' squared length, with the same weights.", "Spins at the conduction edge: the band's two branches lie within 1 meV of each other. Near Γ they have no splitting that is linear in k, or one with a coefficient under 0.05 eV Å."]}, "run_times": {"this_property": ["r²SCAN+SOC single point with band energies (12 atoms, 100 k-points, with a search for the band edges over many further k-points): 14 s on 16 vCPUs (AMD EPYC)."]}}